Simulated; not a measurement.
{"material": "A free film of tetragonal (P4₂/nmc) Hf0.5Zr0.5O2 with (101) faces, 8 layers of cations thick, at its crystal's own lattice, with 4 × (H2O taken up) on each face of the cell", "series": ["A free film of tetragonal (P4₂/nmc) Hf0.5Zr0.5O2 with (101) faces, 8 layers of cations thick, at its crystal's own lattice, with both faces ended alike. What changes is the ending.", "A free film of tetragonal (P4₂/nmc) Hf0.5Zr0.5O2 with (101) faces, at its crystal's own lattice, with 4 × (H2O taken up) on each face of the cell. What changes is the thickness.", "A free film of a compound in the phase tetragonal (P4₂/nmc) with (101) faces, 8 layers of cations thick, at its crystal's own lattice, with 4 × (H2O taken up) on each face of the cell. What changes is the compound.", "A free film of Hf0.5Zr0.5O2 with faces that come from the fluorite cube's {111}, 8 layers of cations thick, at its crystal's own lattice, with 4 × (H2O taken up) on each face of the cell. What changes is the phase and its face."], "method": "Plane-wave PAW DFT in VASP 6.6.1, with static nuclei and a 600 eV cutoff, on a neutral periodic film of Hf16Zr16O72H16 with 14 Å of vacuum and a dipole correction. It was cut from the crystal's r²SCAN+rVV10 structure (indexed on a cell of 3.580, 3.580 and 5.181 Å at 90.0°, 90.0° and 90.0°), with a face of 7.159 × 7.243 Å at 60.4°. Hf and Zr fill alternate planes, which cross the film. Energies are on a 1×2 k-mesh that is shifted off Γ. Levels are on a 2×2 one with Γ, which can miss a band's edge, and so are HSE06's energies, as differences from r²SCAN+rVV10's. One-shot HSE06 is HSE06's energy and levels on r²SCAN+rVV10's orbitals, without self-consistency. There is no vibrational energy, substrate or electrode. The learned potential PET-MAD, with an electrostatic term of ours, relaxed 1718 arrangements of a face on 1 cut of the crystal, with the inside held, and then 48 whole films. It also relaxed 10 starts made from the forms that like films take at another thickness or strain, in a smaller cell or in a like compound, or from its own with Hf and Zr exchanged. With steps from PET-MAD, r²SCAN+rVV10 relaxed 9 structures, and this is the lowest that keeps the phase. The others ended +0.01, +0.01, +0.03, +0.03, +0.04, +0.22, +0.25 and -0.50 eV from it. No larger cell was searched, and no other phase unless this film or a like one fell into it. Every atom was free, with no symmetry. The other functionals' values are single points on that structure and on its crystal's. By our own marks, a film keeps its phase if at most a twentieth of its middle layers' bonds break, as few are new, and as vectors they lie within 0.3 Å of the crystal's on average, and keep 40% of the differences between their lengths. A bond that moves by over 1.2 Å counts as broken.", "known_errors": ["r²SCAN+rVV10's adsorption energies of water, with no vibrations, against 10 heats measured on oxides' powders: 39% off on average (our mark is 25%), and 10 are too large in size; the changes between them are 59% off (mark 50%), and 26 of 33 go the right way. This missed our marks.", "r²SCAN+rVV10's adsorption energies of water and ammonia, with no vibrations, against 6 from thermal desorption off single faces of TiO2 and MgO: 24% off on average (our mark is 25%), and 5 are too large in size; the changes between them are 40% off (mark 50%), and 6 of 6 go the right way. This met our marks.", "r²SCAN+rVV10's surface energies with water, against 7 measured on powders: 62% off on average (our mark is 25%), and 0 are too large in size; the changes between them are 92% off (mark 50%), and 13 of 17 go the right way. This missed our marks.", "The crystals' ionisation energies in HSE06, one-shot or self-consistent, against 9 from photoemission on oxides and GaN: 7% off on average (our mark is 10%), and 3 are too large in size; the changes between them are 71% off (mark 50%), and 24 of 27 go the right way. This missed our marks.", "A search with twice the effort, from another seed, found a lower form, by over 0.02 J/m², in 3 of 34 films with an ending or moved ions that keep their phase. The largest gain was 0.09 J/m², or 8% of their mean surface energy.", "The records give the forms so found, but a film with no such start may have missed as much.", "With hydrogen on the faces, the levels depend on which of several nearly tied arrangements is lowest. In 33 of our first 94 watered films with several forms, those within 0.1 eV of each other differed by over 0.5 eV in the vacuum's step, and by up to 1.9 eV, or 30% of an ionisation energy.", "In PBEsol, Quantum ESPRESSO's energies for each area differ from VASP's by 1.1% on average, in 82 of our bare films.", "On average over the 306 of our bare Hf0.5Zr0.5O2 films that had both, one-shot HSE06 differs from self-consistent HSE06 by 0.2% in the energy for each area, +0.05 eV (+0.6%) in the ionisation energy and +0.13 eV (+2.4%) in the gap."], "doubts": ["Some of these results are doubtful; see the notes after them."], "thickness_at_the_crystal's_density_nm": 2.36, "r²SCAN+rVV10_phase": "Of the 160 bonds that its middle has as cut, it has broken 0, and it has made 0 new. As vectors they lie 0.02 Å from the crystal's, and have 103% of the differences between their lengths. The coordination there is 6.7. So it keeps its phase. It is only metastable, as another film that was found lies 0.50 eV a cell (16 meV per cation) lower in r²SCAN+rVV10, at the same lattice. Of the 160 bonds that that one's middle has as cut, it has broken 20, and it has made 0 new. As vectors they lie 0.46 Å from the crystal's, and have 124% of the differences between their lengths. The coordination there is 6.6. So it has left its phase, as it was cut. Of the compound's crystals that we calculated, each turned and strained to fit, the nearest to its middle is polar orthorhombic (Pca2₁), with the atoms a root-mean-square 0.09 Å off, and the next is tetragonal (P4₂/nmc), at 0.36 Å.", "energies": {"about": "The film's energy over that of its crystal and the gases, for the area of its two faces, so it's their mean. The cell takes up 8 H2O, as free molecules at 0 K.", "surface_energy_J_per_m2": {"r²SCAN+rVV10": -0.288, "r²SCAN": -0.321, "PBEsol": -0.341, "LDA": -0.663, "one-shot HSE06": -0.179}, "the_compound's_usual_phase": "monoclinic (P2₁/c)", "the_film's_energy_over_that_phase's_crystal_and_the_gases_meV_per_cation": {"r²SCAN+rVV10": 44.3, "r²SCAN": 57.7, "PBEsol": 46.7, "LDA": -31.9, "one-shot HSE06": 94.4}, "its_own_crystal's_part_of_that_meV_per_cation": {"r²SCAN+rVV10": 94.9, "r²SCAN": 114.1, "PBEsol": 106.6, "LDA": 84.7, "one-shot HSE06": 125.9}, "coverage": "8.87 × (H2O taken up) per nm²", "energy_of_the_change_from_the_bare_film_eV": {"for": "each (H2O taken up)", "r²SCAN+rVV10": -1.264, "r²SCAN": -1.124, "PBEsol": -1.095, "LDA": -1.479, "one-shot HSE06": -0.954, "methods_agree_on_the_sign": "yes"}}, "r²SCAN+rVV10_stress": {"about": "The film's stress beyond its crystal's, as the mean of its two faces. It's positive where a face would shrink, and x is along the cell's first axis.", "surface_stress_N_per_m": {"xx": -1.54, "yy": 1.01, "xy": 0.0}}, "levels_eV": {"the_top's_vacuum_over_the_bottom's": {"r²SCAN+rVV10": -0.02, "r²SCAN": -0.02, "PBEsol": -0.01, "LDA": -0.02}, "about_the_edges": "Against the vacuum beside each face. The film's own edges are its last filled and first empty levels, wherever in the film they lie. The crystal's edges are those of the bulk, placed by the mean potential at the middle layers' cations, so they leave out surface states and confinement.", "the_film's_own_edges": {"r²SCAN+rVV10": {"top": {"ionisation_energy": 5.81, "electron_affinity": 1.05}, "bottom": {"ionisation_energy": 5.83, "electron_affinity": 1.06}, "gap": 4.77}, "one-shot HSE06": {"top": {"ionisation_energy": 6.53, "electron_affinity": 0.98}, "bottom": {"ionisation_energy": 6.54, "electron_affinity": 1.0}, "gap": 5.55}}, "the_crystal's_edges": {"r²SCAN+rVV10": {"top": {"ionisation_energy": 5.79, "electron_affinity": 0.97}, "bottom": {"ionisation_energy": 5.81, "electron_affinity": 0.99}, "gap": 4.82}, "one-shot HSE06": {"top": {"ionisation_energy": 6.49, "electron_affinity": 0.46}, "bottom": {"ionisation_energy": 6.51, "electron_affinity": 0.48}, "gap": 6.03}}, "change_in_the_crystal's_ionisation_energy_from_the_bare_film_as_the_faces'_mean": {"r²SCAN+rVV10": -1.82, "one-shot HSE06": -1.82, "methods_agree_on_the_sign": "yes"}}, "r²SCAN+rVV10_structure": {"about": "Coordinations are Hoppe's effective ones, with their weighted bond lengths. An anion's charge is Bader's, with its hydrogens'. A face's anions are those down to 1.2 Å under its outer layer of cations.", "space_group_within_0.05_A": "Pm", "its_cut_leaves_two_like_faces": true, "the_crystal": {"coordination": 6.7, "bond_A": 2.15, "bader_charge_e": 2.68, "anions": ["8 O on 4 cations at 2.22 Å, -1.34 e"]}, "layers_of_cations_from_the_top": {"coordination": [6.1, 6.6, 6.7, 6.7, 6.7, 6.6, 6.6, 6.1], "bond_A": [2.123, 2.147, 2.148, 2.149, 2.149, 2.147, 2.147, 2.125], "bader_charge_e": [2.68, 2.68, 2.68, 2.68, 2.68, 2.68, 2.68, 2.68]}, "spacings_between_them_A": [2.976, 2.954, 2.948, 2.947, 2.948, 2.954, 2.974], "their_changes_from_the_crystal's_percent": [1.1, 0.3, 0.1, 0.1, 0.1, 0.3, 1.0], "each_face's_anions_and_any_foreign_ones_inside": {"top": ["2 O on 3 cations at 2.08 Å, -1.29 e", "4 O on 4 cations at 2.24 Å, -1.33 e", "2 OH on 1 cation at 2.11 Å, -0.70 e", "2 OH on 3 cations at 2.35 Å, -0.71 e", "2 OH2 on 1 cation at 2.43 Å, -0.02 e"], "bottom": ["2 O on 3 cations at 2.08 Å, -1.29 e", "4 O on 4 cations at 2.24 Å, -1.33 e", "2 OH on 1 cation at 2.14 Å, -0.71 e", "2 OH on 3 cations at 2.36 Å, -0.71 e", "2 OH2 on 1 cation at 2.40 Å, -0.02 e"]}, "cell_A": [[7.159, 0.0, 0.0], [3.58, 6.297, 0.0], [0.0, 0.0, 40.4]], "fractional_positions": {"H": "0.2513 0.4978 0.8264; 0.7512 0.4978 0.8263; 0.2692 0.1721 0.8150; 0.5584 0.1724 0.8150; 0.7693 0.1724 0.8149; 0.0580 0.1727 0.8149; 0.4018 0.6966 0.8052; 0.9017 0.6966 0.8052; 0.5104 0.9792 0.1956; 0.0104 0.9792 0.1956; 0.8511 0.5095 0.1862; 0.3511 0.5095 0.1862; 0.1397 0.5098 0.1862; 0.6397 0.5098 0.1862; 0.1565 0.1867 0.1736; 0.6565 0.1867 0.1736", "O": "0.7140 0.0721 0.8130; 0.2136 0.0721 0.8130; 0.3049 0.3900 0.8096; 0.8049 0.3901 0.8095; 0.4113 0.6771 0.7816; 0.9115 0.6771 0.7816; 0.4433 0.1132 0.7638; 0.9432 0.1132 0.7637; 0.0745 0.3511 0.7415; 0.5742 0.3511 0.7415; 0.6247 0.7506 0.7349; 0.1249 0.7504 0.7349; 0.2549 0.9903 0.7047; 0.7548 0.9903 0.7047; 0.7882 0.4233 0.6965; 0.2881 0.4235 0.6964; 0.4234 0.6532 0.6685; 0.9232 0.6532 0.6685; 0.9611 0.0779 0.6608; 0.4611 0.0779 0.6608; 0.5948 0.3104 0.6315; 0.0948 0.3104 0.6315; 0.1285 0.7429 0.6245; 0.6284 0.7430 0.6244; 0.7637 0.9727 0.5954; 0.2636 0.9727 0.5954; 0.2990 0.4020 0.5878; 0.7990 0.4020 0.5878; 0.9340 0.6319 0.5585; 0.4340 0.6319 0.5585; 0.4670 0.0661 0.5515; 0.9670 0.0661 0.5515; 0.1024 0.2952 0.5224; 0.6024 0.2952 0.5224; 0.6376 0.7250 0.5148; 0.1376 0.7250 0.5148; 0.2728 0.9545 0.4856; 0.7728 0.9545 0.4856; 0.8055 0.3892 0.4785; 0.3055 0.3892 0.4785; 0.4410 0.6183 0.4494; 0.9409 0.6183 0.4494; 0.4763 0.0477 0.4419; 0.9763 0.0477 0.4419; 0.6113 0.2774 0.4127; 0.1113 0.2774 0.4127; 0.1441 0.7120 0.4054; 0.6441 0.7120 0.4054; 0.2793 0.9416 0.3763; 0.7793 0.9416 0.3763; 0.8157 0.3688 0.3689; 0.3157 0.3688 0.3689; 0.9494 0.6013 0.3397; 0.4494 0.6013 0.3397; 0.9842 0.0318 0.3322; 0.4842 0.0318 0.3322; 0.6191 0.2622 0.3040; 0.1191 0.2622 0.3040; 0.1560 0.6883 0.2959; 0.6560 0.6883 0.2959; 0.2854 0.9292 0.2657; 0.7854 0.9292 0.2657; 0.8334 0.3337 0.2593; 0.3334 0.3337 0.2593; 0.9646 0.5714 0.2369; 0.4646 0.5714 0.2369; 0.5003 0.9997 0.2192; 0.0003 0.9997 0.2192; 0.1035 0.2934 0.1905; 0.6035 0.2934 0.1905; 0.6955 0.6095 0.1886; 0.1955 0.6095 0.1886", "Hf": "0.2705 0.4588 0.7585; 0.7705 0.4587 0.7584; 0.1088 0.7823 0.6835; 0.6087 0.7825 0.6835; 0.9469 0.1062 0.6101; 0.4469 0.1062 0.6100; 0.2855 0.4290 0.5369; 0.7855 0.4290 0.5369; 0.6243 0.7516 0.4640; 0.1243 0.7516 0.4640; 0.4636 0.0731 0.3911; 0.9636 0.0731 0.3911; 0.8043 0.3917 0.3184; 0.3043 0.3917 0.3184; 0.1473 0.7060 0.2460; 0.6473 0.7060 0.2460", "Zr": "0.2622 0.9753 0.7546; 0.7621 0.9753 0.7546; 0.6049 0.2900 0.6822; 0.1049 0.2900 0.6822; 0.9456 0.6088 0.6095; 0.4456 0.6088 0.6095; 0.7849 0.9303 0.5367; 0.2849 0.9303 0.5367; 0.6236 0.2528 0.4637; 0.1236 0.2528 0.4637; 0.9624 0.5755 0.3906; 0.4624 0.5755 0.3906; 0.3007 0.8989 0.3171; 0.8007 0.8989 0.3171; 0.1385 0.2235 0.2423; 0.6385 0.2235 0.2423"}}, "notes_on_the_results": {"doubts": ["No barrier towards the lower film was calculated, so this one may only rest on a shoulder on the way there."]}, "run_times": ["a crystal's r²SCAN+rVV10 relaxation in VASP, with steps from PET-MAD, 5 runs (12 to 24 atoms): 246 to 776 s each on 16 vCPUs (AMD EPYC, Intel Xeon).", "a search of the faces with the learned potential PET-MAD, 5 runs (96 to 120 atoms): 295 to 2,363 s each on 16 vCPUs (AMD EPYC, Intel Xeon).", "a film's r²SCAN+rVV10 relaxation in VASP, with steps from PET-MAD, 29 runs (96 to 120 atoms): 673 to 15,959 s each on 32 vCPUs (AMD EPYC, Intel Xeon).", "relaxations with the learned potential PET-MAD, 4 runs (96 to 120 atoms): 82 to 169 s each on 8 vCPUs (AMD EPYC, Intel Xeon).", "a film's single points in VASP, in r²SCAN+rVV10, r²SCAN, PBEsol and the LDA, with Bader's charges by critic2, 2 runs (96 to 120 atoms): 1,713 to 2,579 s each on 32 vCPUs (AMD EPYC, Intel Xeon).", "a film's one-shot HSE06 single point in VASP, after one in r²SCAN+rVV10, 2 runs (96 to 120 atoms): 3,105 to 3,162 s each on 32 vCPUs (AMD EPYC).", "a crystal's single points in VASP, in r²SCAN+rVV10, r²SCAN, PBEsol and the LDA, with Bader's charges by critic2 (12 atoms): 261 s on 8 vCPUs (AMD EPYC).", "a crystal's one-shot HSE06 single point in VASP, after one in r²SCAN+rVV10, 3 runs (12 atoms): 203 to 313 s each on 8 vCPUs (AMD EPYC).", "a crystal's single points in VASP, in r²SCAN+rVV10, r²SCAN, PBEsol and the LDA, with Bader's charges by critic2, 2 runs (12 atoms): 192 to 322 s each on 16 vCPUs (AMD EPYC).", "a molecule's r²SCAN+rVV10 relaxation in VASP, and its single points in the other functionals (3 atoms): 457 s on 16 vCPUs (AMD EPYC)."]}